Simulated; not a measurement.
{"formula": "Ag2MgSnS4", "space_group": "I-4", "property": "point defect", "of": {"defect": "S vacancy"}, "method": {"name": "DD-RSH-CAM supercell at one k-point, with the atoms held where r²SCAN left them after a search in PBEsol, and corrected for its size", "program": "VASP 6.6.1, with our DFT code for the band gap and the permittivities, and pydefect 0.10.1 for the correction", "known_error": "Seven anion vacancies' levels were 0.2 eV from measured ones on average."}, "notes": ["Charges from +2 to 0 were calculated, in a supercell of 48 atoms whose images lie 10.8 Å apart. There, at one mean-value k-point, away from Γ, VASP relaxed seven defect structures with PBEsol, and then, with r²SCAN, the best at each charge that the defect held. A relaxation stops, often at its first step in the second functional, once it is predicted to gain under 4 meV more in the first or 8 meV in the second, and that gain is counted. One that runs out of steps may have up to 50 meV left. The size correction (after Kumagai and Oba) uses a static permittivity of 8.4.", "VASP then ran DD-RSH-CAM on four of the defect's structures and on the perfect cell, with the atoms held. Those are the states that were stable in r²SCAN or might become so, and the hybrid hasn't tested any other charge. The valence-band top is the perfect cell's highest level, moved by r²SCAN's step from its k-point to the true top, and the gap of 2.5 eV is DD-RSH-CAM's by our DFT code. These values leave out spin–orbit coupling, which hardly changes the ground state's gap. DD-RSH-CAM's share of exact exchange falls from 100% at short range to 17% at long range, which is the inverse of the crystal's electronic permittivity, and is half way between at 0.4 Å.", "Only the nearest neighbours are listed, so longer bonds may be left out.", "The remaining notes are on the crystal's structure and ground state.", "r²SCAN puts Cu's and Ag's filled d levels too high, so such a compound's gap is typically 0.6 to 1.1 eV too narrow, and can close."], "caution": "Some of these results are doubtful; see the notes after them.", "structure": {"cell": {"a": 5.84, "c": 11.214}, "sites": [["Ag", "2a", 0, 0, 0], ["Ag", "2c", 0, 0.5, 0.25], ["Mg", "2b", 0, 0, 0.5], ["Sn", "2d", 0, 0.5, 0.75], ["S", "8g", 0.2306, 0.254, 0.6254]], "relaxed_in": "r²SCAN", "starting_structure": "a calculated one from the Alexandria database"}, "values": {"host_band_gap_eV": 2.54, "stable_charges": [2, 1, 0], "further_charges_may_be_stable": true, "transition_levels": [{"charges": "+2/+1", "above_valence_band_eV": 0.83, "below_conduction_band_eV": 1.71}, {"charges": "+1/0", "above_valence_band_eV": 0.92, "below_conduction_band_eV": 1.62}]}, "ground_state": {"method": "r²SCAN", "program": "our DFT code", "energy_above_hull_meV_per_atom": 5, "magnetic_order": "none"}, "notes_on_the_results": {"notes": ["As the Fermi level rises through the gap, the defect's charge goes from +2 to +1, then 0. (+2/+1) lies 0.83 eV above the valence-band top and 1.71 eV below the conduction-band bottom. (+1/0) lies 0.92 eV above the valence-band top and 1.62 eV below the conduction-band bottom. No negative state was found to be stable in the gap.", "Counting from the valence-band top, the study from r²SCAN's energies, in HSE06's gap of 1.9 eV, has (+2/+1) at 0.42 eV; (+1/0) at 0.52 eV. That puts (+2/+1) 1.51 eV and (+1/0) 1.41 eV below HSE06's conduction-band bottom.", "At a charge of +2, one Sn atom nearby moves 1.0 Å away from the site, and then has 3 S at 2.37 Å. At a charge of +1, with one unpaired electron and 72% of the atoms' spin on one Sn and two S, its nearest Sn (at first 2.41 Å away) moves about 0.15 Å inwards, its nearest Mg (at first 2.45 Å away) moves about 0.65 Å outwards, and its 2 nearest Ag (at first 2.56 Å away) move about 0.65 Å outwards. At a charge of 0, its nearest Sn (at first 2.41 Å away) moves about 0.6 Å inwards, its nearest Mg (at first 2.45 Å away) moves about 0.2 Å outwards, and its 2 nearest Ag (at first 2.56 Å away) move about 0.6 Å outwards.", "No run was made at a negative charge, since the search stops where PBEsol shows no level of the defect's own for more electrons, so such a state isn't ruled out.", "The charge +1 is stable by only 0.05 eV, which is within this method's error, so it may not be stable at all."]}, "run_times": {"this_property": ["Our DFT code, r²SCAN DFPT permittivity and Born charges with their ground state (8 atoms, 128 k-points, further k-points of its own for the field's response): 29 s on 16 vCPUs (AMD EPYC).", "Our DFT code, RPA@r²SCAN dielectric matrix at one q-point with its ground state (8 atoms, 4 k-points, 798 empty bands, 150 eV screening cutoff): 14 s on 16 vCPUs (AMD EPYC).", "Our DFT code, DD-RSH-CAM single point (8 atoms, 75 k-points): 47 s on 16 vCPUs (AMD EPYC).", "Our DFT code, r²SCAN single point (8 atoms, 4×4×4 k-mesh): 9 s on 4 vCPUs (Intel Xeon).", "Our DFT code, HSE06 single point (8 atoms, 75 k-points): 37 s on 16 vCPUs (AMD EPYC).", "Our DFT code, r²SCAN single point with band energies (8 atoms, 5×5×5 k-mesh, bands at 4 k-points): 8 s on 4 vCPUs (AMD EPYC).", "Our DFT code, r²SCAN DFPT Γ-point phonons, permittivity and Born charges with their ground state (8 atoms, 128 k-points, further k-points of its own for the field's response): 54 s on 16 vCPUs (AMD EPYC).", "pydefect, finite-size charge corrections, 15 runs: 2 to 4 s each on 4 vCPUs, summing to 40 s.", "Its runs, timed or not, include those on the perfect crystal, and the semilocal search for the defect's structures."]}}